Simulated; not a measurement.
{"formula": "CuAuSb3", "space_group": "P-6c2", "property": "Mössbauer parameters", "of": {"nucleus": "197Au"}, "method": {"name": "r²SCAN", "program": "dft", "known_error": "Those of linear gold(I) were 11 to 38% too small, and those of square-planar gold(III) up to 1.9 mm/s off, most of all where the measured one is near zero."}, "notes": ["Spin–orbit coupling is left out, which can move the gradients at and beside Au and Sb. In our tests it moved some heavy elements' by next to nothing, and Bi's in Bi₂Se₃ by over half."], "structure": {"cell": {"a": 6.934, "c": 5.434}, "sites": [["Cu", "2a", 0, 0, 0], ["Au", "2c", "1/3", "2/3", 0], ["Sb", "6k", 0.3649, 0.0579, 0.25]], "relaxed_in": "r²SCAN", "starting_structure": "a calculated one from the Alexandria database"}, "values": {"sites": {"Au": {"isomer_shift_mm_per_s": null, "quadrupole_splitting_mm_per_s": -1.48, "Vzz_1e21_V_per_m2": -13.9, "asymmetry": 0, "Vzz_axis": "along c (towards a neighbouring Au)"}}}, "ground_state": {"method": "r²SCAN", "program": "dft", "energy_above_hull_meV_per_atom": 136, "magnetic_order": "none"}, "notes_on_the_results": {"notes": ["The parameters are for atoms at rest. Velocities are for the γ ray of 77.3 keV. The splitting has the sign of eQVzz, for the ground level's tabulated quadrupole moment Q of +547 mb (Stone, IAEA, INDC(NDS)-0833, 2021).", "At Au the isomer shift comes out as +1.76 mm/s.", "By Löwdin's projections in the DFT code, Au's d orbitals hold 9.64 electrons, and dxy + dx²−y² − (dxz + dyz)/2 − dz² is +0.02, with z along the axis of Vzz. These counts move charge from anions to cations, so they compare only between sites with like neighbours, and to about 0.03 electron. A positive imbalance makes Vzz more positive, but uneven p orbitals, which aren't counted, often outweigh it.", "The isomer shift is against a source in Pt, from the density at the nucleus by a straight line that is fitted to the measured shifts of 12 sites. It misses those by nearly a fifth of their range, so the shift isn't given as a value."]}, "run_times": {"this_property": ["r²SCAN single point with electric field gradients (10 atoms, 2,160 k-points): 3.1 min on 4 vCPUs (Intel Xeon).", "r²SCAN single point with electric field gradients on a coarser k-mesh as a check (10 atoms, 972 k-points): 62 s on 4 vCPUs (Intel Xeon).", "r²SCAN single point (10 atoms, 441 k-points): 1.7 min on 4 vCPUs (Intel Xeon).", "Together these used 23 vCPU-minutes."]}}